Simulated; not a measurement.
{"subject": "A step of wet etching: the Si–N bond of Si(OH)₃–NHSiH₃, attacked in water by H₃O⁺ (hydrolysis), with no further water molecules", "context": "The cluster is a free molecule that stands for one site of silicon nitride, with no lattice to hold it. The etchant is met in acid baths. Clusters and etchants are crossed systematically, so this needn't be a workable etch, and one step's rate isn't a film's etch rate.", "cluster_smiles": "O[Si:1](O)(O)[NH:2][SiH3]", "etchant_smiles": "[OH3+:3]", "numbered_atoms": "1 is the centre, 2 leaves it, and 3 or an atom like it attacks. Protons on N, O, S and halogens are free to move, so the names are of the starting forms.", "total_charge": 1, "method": {"search": "A learned potential (OrbMol-v2), with a correction for the solvent that we fitted to DFT, searched at random for the complexes, intermediates and saddles, with protons passing directly or by way of the other molecules. It kept only paths on which the named etchant breaks the named bond, though a water may bind the centre too, and which leave the cluster's other bonds whole. So an attack by another of the molecules, on another bond or on a capping group may be faster. Most of that search ran on a quicker network that we taught to copy the potential, which then refined the lowest. All structures are closed shells, so no path by way of radicals, or of the solid's own electrons and holes, was searched.", "structures_and_vibrations": "B3LYP-D4 in PySCF, in a C-PCM continuum of water with SMD's radii (but at least 2 Å for metals), then converged the lowest candidates, followed each saddle downhill to both its ends by relaxations in short steps, and gave the vibrations, by differences of its forces. Its basis is def2-SVP on H to F, and def2-TZVP on heavier atoms without the main groups' f functions, with diffuse functions on N, chalcogens and halogens. Every structure, vibration and energy here is from DFT or beyond. ", "energies": "Final energies are single points by PySCF, in the def2-TZVPD basis with density fitting, in SMD's continuum of water at 25 °C, with SMD18's radii for Br and I and at least 2 Å for each metal. Elements past Kr have def2's scalar-relativistic core potentials, and there is no other relativity, no spin–orbit coupling and no counterpoise correction. The second continuum is C-PCM, with 1.2 times the van der Waals radii (1.32 Å for H, and at least 2.4 Å for metals) and no surface tensions. The values in a vacuum are on the same structures. There most ions with two or more negative charges don't bind their last electrons, which only the basis holds in. CCSD(T) is a composite estimate of its basis limit in a vacuum, with ωB97M-V's solvation energy added: Hartree–Fock in quadruple zeta, MP2's correlation extrapolated from triple and quadruple zeta (both by PySCF), and Psi4's DLPNO-CCSD(T) less its local MP2 in triple zeta, with its normal cut-offs, but for a tight one on pairs and looser ones on triples. The bases are jun-cc-pV(n+d)Z for H, B to F and Al to Cl, cc-pwCVnZ for the d block, and aug-cc-pwCVnZ less its highest diffuse shell for the heavier p block, with core potentials from Cu on. The d block's outer cores and the heavier p block's d shells are correlated, and other cores are frozen. On 14 small reactions of ours, the local approximation was 0.014 eV (0.6% of their mean size) from canonical CCSD(T) on average, and at most 0.04 eV (3%), and bound every complex a little too weakly.", "charges_and_bond_orders": "Charges, Wiberg's bond orders (both in intrinsic atomic orbitals) and frontier levels are ωB97M-V's in SMD. Atoms are numbered by their lines in that point's own structure, and angles are in degrees.", "free_energies": "A free energy adds to each method's energy the zero-point and thermal terms of a rigid rotor and harmonic oscillator, with Grimme's free-rotor entropy for soft modes, at 1 mol/L. Each state is the lowest arrangement that was found for it, with no symmetry number or entropy of conformers, so values are for one bond. Changes of conformer and of hydrogen bonds, the moves of protons away from an intermediate's centre or within the reactants' and products' complexes, and a metal's uptake of water are all taken to be fast.", "barriers_and_rates": "The barrier is the largest rise in free energy along the path, from the separate reactants, their complex, or any intermediate that is reached before that rise's top. B3LYP-D4, with estimated thermal terms, judges which minima off the path are so reached. But where such a minimum seemed deep enough to raise the barrier, and its way in lay within about 30 kJ/mol of that top, ωB97M-V at 25 °C settles it for all methods. Every method's barrier is along the path that is lowest by ωB97M-V, which needn't be its own lowest. Rates are Eyring's, with no tunnelling or recrossing. The continuum is that of pure water at 25 °C at every temperature, which is a rough stand-in for a hot or concentrated bath, and its own entropy is counted in the energy. Bringing molecules together costs a gas's entropy here, so a barrier from the separate reactants probably grows too fast with temperature, by roughly 15 kJ/mol in 100 K, and these rates give no reliable activation energy."}, "known_errors": "These calculations missed their check against measurements, in every method. On 31 measured rates of molecules in water, ωB97M-V's barriers are 13 kJ/mol (17%) off on average, which is over a hundredfold in rate. It orders 49 of 53 clearly different pairs of molecules' rates rightly, but its differences are about as far off as the measured ones are large. Against 19 etch rates of Si, Ge and their compounds, each taken as one site's barrier, it's 27 kJ/mol (30%) off, and orders only 16 of 21 clear pairs rightly, so it doesn't predict selectivities. Its 22 activation energies are 30 kJ/mol (51%) too low on average. No molecule tested an oxidation, fluoride's attack on Si, or any bond of Si or Ge but Si–O, and nothing tested HfO₂, ZrO₂, a low-k film or any III–V compound but AlN. For Si–N bonds, ωB97M-V's barriers are 38 kJ/mol (40%) too low on average against six etch rates of silicon nitride, and they wrongly make it faster than silica in dilute HF. The continuum alone hydrates a small ion too weakly, so with few waters the separate reactants lie too high, by tens of kJ/mol where there are none, and the levels above them are too low. The barrier can still be much higher, with so little water to carry a proton or hydrate the group that leaves. Water's own path also runs in such a bath, so a barrier above water's doesn't mean that this etchant slows the step. In our own tests, three new searches in place of the one, with an earlier and less thorough way of following them up, moved 102 barriers by 4 kJ/mol (6%) on average, 13 of them by over 10, and by at most 26. Converging and vibrating the structures again in a triple-zeta basis on every atom moved 21 smaller cases' barriers by 1.2 kJ/mol (1.4%) on average, and by at most 4. The forces leave out the grid's response. Adding it, on a finer grid, moved 34 structures' free energies by 0.3 kJ/mol on average (0.4% of a typical barrier), and by at most 3.", "separate_reactants": {"about": "The zero of every level is the cluster alone at 1 mol/L, and the etchant together with its waters at 1 mol/L, each in the continuum.", "cluster": {"centre": "Si2", "centre's_charge": 1.91, "centre's_neighbours": [{"atoms": "Si2–N5", "group": "NH(Si), which leaves", "length_ang": 1.702, "bond_order": 0.78, "charge": -1.22, "hydrogen_bonds_accepted": 0}, {"atoms": "Si2–O1", "group": "OH", "length_ang": 1.643, "bond_order": 0.74, "charge": -0.91, "hydrogen_bonds_accepted": 0, "angle_from_the_leaving_atom": 114}, {"atoms": "Si2–O3", "group": "OH", "length_ang": 1.643, "bond_order": 0.74, "charge": -0.91, "hydrogen_bonds_accepted": 0, "angle_from_the_leaving_atom": 103}, {"atoms": "Si2–O4", "group": "OH", "length_ang": 1.643, "bond_order": 0.74, "charge": -0.91, "hydrogen_bonds_accepted": 0, "angle_from_the_leaving_atom": 115}], "highest_filled_eV": -9.897, "lowest_empty_eV": 0.642}, "etchant_with_its_waters": {"molecules": "H₃O⁺", "highest_filled_eV": -15.674}}, "mechanism": "associative: the centre takes a new group, and the bond breaks afterwards", "lowest_path_found": [{"point": "the reactants' complex", "molecules": "Si₂H₈NO₃⁺ + H₂O", "free_energy_at_25_C_kJ_per_mol": {"ωB97M-V": -30.1, "PBE0-D3(BJ)": -37.9, "r²SCAN-D4": -33.9, "LC-ωPBE-D3(BJ)": -34.9, "CCSD(T)": -29.6, "ωB97M-V in C-PCM": -53.3}, "energy_without_thermal_terms_by_ωB97M-V_kJ_per_mol": -69.2, "centre": "Si2", "centre's_charge": 1.95, "centre's_neighbours": [{"atoms": "Si2–N5", "group": "NH₂(Si), which leaves", "length_ang": 1.837, "bond_order": 0.53, "charge": -0.96, "hydrogen_bonds_accepted": 0}, {"atoms": "Si2–O1", "group": "OH", "length_ang": 1.616, "bond_order": 0.79, "charge": -0.9, "hydrogen_bonds_accepted": 0, "angle_from_the_leaving_atom": 99}, {"atoms": "Si2–O3", "group": "OH", "length_ang": 1.616, "bond_order": 0.8, "charge": -0.9, "hydrogen_bonds_accepted": 0, "angle_from_the_leaving_atom": 107}, {"atoms": "Si2–O4", "group": "OH", "length_ang": 1.599, "bond_order": 0.85, "charge": -0.93, "hydrogen_bonds_accepted": 0, "angle_from_the_leaving_atom": 108}], "imaginary_modes_counted_as_real_per_cm": ["58i"]}, {"point": "held point 1", "what": "No clearly lower saddle was found for this part, in which Si2–O7 forms. So B3LYP-D4 held that bond at a series of lengths, and relaxed each structure from its neighbour, starting from an arrangement that the learned potential had searched for. This is that scan's highest point.", "scan's_lengths_ang": [2.09, 2.2, 2.36, 2.52], "scan's_B3LYP-D4_energies_above_a_minimum_with_the_bond_whole_kJ_per_mol": [0.4, 0.9, 1.6, 1.7], "free_energy_at_25_C_kJ_per_mol": {"ωB97M-V": -25.5, "PBE0-D3(BJ)": -25.8, "r²SCAN-D4": -25.7, "LC-ωPBE-D3(BJ)": -26.5, "CCSD(T)": -23.2, "ωB97M-V in C-PCM": -49.0}, "energy_without_thermal_terms_by_ωB97M-V_kJ_per_mol": -68.6, "centre": "Si2", "centre's_charge": 1.91, "centre's_neighbours": [{"atoms": "Si2–N5", "group": "NH₂(Si), which leaves", "length_ang": 1.845, "bond_order": 0.54, "charge": -0.94, "hydrogen_bonds_accepted": 0}, {"atoms": "Si2–O1", "group": "OH", "length_ang": 1.624, "bond_order": 0.78, "charge": -0.9, "hydrogen_bonds_accepted": 0, "angle_from_the_leaving_atom": 98}, {"atoms": "Si2–O3", "group": "OH", "length_ang": 1.624, "bond_order": 0.79, "charge": -0.9, "hydrogen_bonds_accepted": 0, "angle_from_the_leaving_atom": 99}, {"atoms": "Si2–O4", "group": "OH", "length_ang": 1.626, "bond_order": 0.77, "charge": -0.9, "hydrogen_bonds_accepted": 0, "angle_from_the_leaving_atom": 97}, {"atoms": "Si2–O7", "group": "OH₂", "length_ang": 2.519, "bond_order": 0.14, "charge": -0.75, "hydrogen_bonds_accepted": 0, "angle_from_the_leaving_atom": 180}]}, {"point": "intermediate 1", "what": "an adduct", "molecules": "Si₂H₁₀NO₄⁺", "free_energy_at_25_C_kJ_per_mol": {"ωB97M-V": -27.1, "PBE0-D3(BJ)": -27.3, "r²SCAN-D4": -27.6, "LC-ωPBE-D3(BJ)": -29.2, "CCSD(T)": -25.0, "ωB97M-V in C-PCM": -47.3}, "energy_without_thermal_terms_by_ωB97M-V_kJ_per_mol": -79.2, "centre": "Si2", "centre's_charge": 1.89, "centre's_neighbours": [{"atoms": "Si2–N5", "group": "NH₂(Si), which leaves", "length_ang": 1.89, "bond_order": 0.49, "charge": -0.94, "hydrogen_bonds_accepted": 0}, {"atoms": "Si2–O1", "group": "OH", "length_ang": 1.639, "bond_order": 0.74, "charge": -0.9, "hydrogen_bonds_accepted": 0, "angle_from_the_leaving_atom": 92}, {"atoms": "Si2–O3", "group": "OH", "length_ang": 1.638, "bond_order": 0.75, "charge": -0.91, "hydrogen_bonds_accepted": 0, "angle_from_the_leaving_atom": 92}, {"atoms": "Si2–O4", "group": "OH", "length_ang": 1.64, "bond_order": 0.76, "charge": -0.9, "hydrogen_bonds_accepted": 0, "angle_from_the_leaving_atom": 92}, {"atoms": "Si2–O7", "group": "OH₂", "length_ang": 2.093, "bond_order": 0.3, "charge": -0.69, "hydrogen_bonds_accepted": 0, "angle_from_the_leaving_atom": 178}]}, {"point": "saddle 1", "what": "Between the two ends of its descents, Si2–N5 breaks.", "unstable_mode_per_cm": "123i", "that_mode_mostly_changes": ["Si2–N5"], "free_energy_at_25_C_kJ_per_mol": {"ωB97M-V": 22.7, "PBE0-D3(BJ)": 22.3, "r²SCAN-D4": 20.0, "LC-ωPBE-D3(BJ)": 24.2, "CCSD(T)": 27.4, "ωB97M-V in C-PCM": 4.5}, "energy_without_thermal_terms_by_ωB97M-V_kJ_per_mol": -15.8, "centre": "Si2", "centre's_charge": 1.99, "centre's_neighbours": [{"atoms": "Si2–N5", "group": "NH₂(Si), which leaves", "length_ang": 3.098, "bond_order": 0.05, "charge": -1.02, "hydrogen_bonds_accepted": 1}, {"atoms": "Si2–O1", "group": "OH", "length_ang": 1.609, "bond_order": 0.81, "charge": -0.89, "hydrogen_bonds_accepted": 0, "angle_from_the_leaving_atom": 85}, {"atoms": "Si2–O3", "group": "OH", "length_ang": 1.606, "bond_order": 0.81, "charge": -0.89, "hydrogen_bonds_accepted": 0, "angle_from_the_leaving_atom": 84}, {"atoms": "Si2–O4", "group": "OH", "length_ang": 1.61, "bond_order": 0.81, "charge": -0.9, "hydrogen_bonds_accepted": 0, "angle_from_the_leaving_atom": 69}, {"atoms": "Si2–O7", "group": "OH₂", "length_ang": 1.76, "bond_order": 0.49, "charge": -0.66, "hydrogen_bonds_accepted": 0, "angle_from_the_leaving_atom": 164}]}, {"point": "the products' complex", "molecules": "SiH₄O₄ + SiH₆N⁺", "free_energy_at_25_C_kJ_per_mol": {"ωB97M-V": -88.9, "PBE0-D3(BJ)": -92.8, "r²SCAN-D4": -93.3, "LC-ωPBE-D3(BJ)": -91.3, "CCSD(T)": -89.0, "ωB97M-V in C-PCM": -118.6}, "energy_without_thermal_terms_by_ωB97M-V_kJ_per_mol": -132.6, "centre": "Si2", "centre's_charge": 1.96, "centre's_neighbours": [{"atoms": "Si2–N5", "group": "NH₃(Si), which leaves", "length_ang": 3.775, "bond_order": 0, "charge": -0.78, "hydrogen_bonds_accepted": 0}, {"atoms": "Si2–O1", "group": "OH", "length_ang": 1.629, "bond_order": 0.77, "charge": -0.91, "hydrogen_bonds_accepted": 0}, {"atoms": "Si2–O3", "group": "OH", "length_ang": 1.633, "bond_order": 0.74, "charge": -0.9, "hydrogen_bonds_accepted": 0}, {"atoms": "Si2–O4", "group": "OH", "length_ang": 1.63, "bond_order": 0.76, "charge": -0.91, "hydrogen_bonds_accepted": 0}, {"atoms": "Si2–O7", "group": "OH", "length_ang": 1.642, "bond_order": 0.71, "charge": -0.89, "hydrogen_bonds_accepted": 1}]}], "barrier": {"at_25_C_kJ_per_mol": {"ωB97M-V": 52.8, "PBE0-D3(BJ)": 60.3, "r²SCAN-D4": 53.9, "LC-ωPBE-D3(BJ)": 59.1, "CCSD(T)": 57.0, "ωB97M-V in C-PCM": 57.8}, "range_over_the_methods_kJ_per_mol": 7.5, "that_range_as_percent_of_ωB97M-V's_barrier": 14, "by_ωB97M-V_it_runs": "from the reactants' complex to saddle 1", "its_parts_by_ωB97M-V_kJ_per_mol": {"energy_in_a_vacuum": 72.9, "the_continuum": -19.5, "zero_point_energy": -3.5, "thermal_enthalpy": -1.8, "minus_T_times_entropy": 4.7}, "the_same_rise_by_the_structures'_B3LYP-D4_kJ_per_mol": 67.6}, "rates": [{"celsius": 25, "barrier_by_ωB97M-V_kJ_per_mol": 52.8, "log10_of_the_rate_per_second_with_1_mol_per_L_of_etchant": {"ωB97M-V": 3.5, "PBE0-D3(BJ)": 2.2, "r²SCAN-D4": 3.3, "LC-ωPBE-D3(BJ)": 2.4, "CCSD(T)": 2.8, "ωB97M-V in C-PCM": 2.7}, "log10_of_the_dilute_rate_constant_from_the_separate_reactants_by_ωB97M-V_L_per_mol_s": 8.8}, {"celsius": 80, "barrier_by_ωB97M-V_kJ_per_mol": 53.4, "log10_of_the_rate_per_second_with_1_mol_per_L_of_etchant": {"ωB97M-V": 5.0, "PBE0-D3(BJ)": 3.9, "r²SCAN-D4": 4.8, "LC-ωPBE-D3(BJ)": 4.0, "CCSD(T)": 4.4, "ωB97M-V in C-PCM": 4.2}}, {"celsius": 160, "barrier_by_ωB97M-V_kJ_per_mol": 54.1, "log10_of_the_rate_per_second_with_1_mol_per_L_of_etchant": {"ωB97M-V": 6.4, "PBE0-D3(BJ)": 5.5, "r²SCAN-D4": 6.3, "LC-ωPBE-D3(BJ)": 5.7, "CCSD(T)": 5.9, "ωB97M-V in C-PCM": 5.8}}], "net_reaction": {"about": "That bond's reaction with the neutral reagent, between separate molecules in the continuum with no explicit water, each at 1 mol/L but for water, which is pure. Against eight measured equilibria, ωB97M-V's net reactions are 28 kJ/mol (109%) too favourable for the four in which HF replaces a borate's OH, and 6 (47%) off on average for the rest.", "smiles": "O + O[Si](O)(O)N[SiH3] >> N[SiH3] + O[Si](O)(O)O", "free_energy_at_25_C_kJ_per_mol": {"ωB97M-V": -37.4, "PBE0-D3(BJ)": -35.2, "r²SCAN-D4": -40.4, "LC-ωPBE-D3(BJ)": -33.6, "CCSD(T)": -36.3, "ωB97M-V in C-PCM": -41.5}, "energy_without_thermal_terms_by_ωB97M-V_kJ_per_mol": -22.4}, "other_saddles_or_held_points": {"about": "These are the structures' own B3LYP-D4 energies, with no thermal terms, above the reactants' complex. None is on the paths above.", "list": [{"between": ["the reactants' complex", "an adduct"], "is_a_saddle": true, "energy_kJ_per_mol": 76.3, "changing_bonds_ang": ["Si–O 2.50"]}, {"between": ["intermediate 1", "an adduct"], "is_a_saddle": true, "energy_kJ_per_mol": 144.5, "changing_bonds_ang": ["N–H 1.35", "O–H 1.21"]}]}, "starts_in_the_search": 33101, "series": ["Si–NHSiH₃, with NH₂ or OH on the centre, in which what changes is the number of OH groups on the centre", "Si–NHSiH₃, with OH or F on the centre, in which what changes is the number of F groups on the centre", "Si(OH)–NHSiH₃, with OH or NHSiH₃ on the centre, in which what changes is the number of NHSiH₃ groups on the centre", "Si(OH)₃ bound to N, in which what changes is the group that leaves", "Si(OH)₃ bound to SiH₃ through a bridge, in which what changes is the bridge", "Si(OH)₃–NHSiH₃ with each etchant"], "structures_ang": {"the separate cluster": ["O 0.000 -0.064 -2.437", "Si -0.489 0.270 -0.905", "O 0.130 1.678 -0.326", "O -2.114 0.338 -1.137", "N 0.019 -0.865 0.258", "Si 0.918 -0.615 1.723", "H 0.947 -0.204 -2.588", "H -0.049 2.507 -0.793", "H -2.675 0.465 -0.358", "H -0.240 -1.836 0.075", "H 2.266 -0.049 1.460", "H 1.068 -1.937 2.377", "H 0.219 0.311 2.650"], "the reactants' complex": ["O -1.385 1.162 -0.479", "Si -1.221 -0.248 0.294", "O -2.631 -1.033 0.387", "O -0.435 -0.256 1.687", "N -0.185 -1.133 -0.937", "Si 1.135 -0.172 -1.821", "O 1.677 1.194 2.216", "H -1.869 1.912 -0.098", "H -2.761 -1.773 1.001", "H 0.373 0.317 1.872", "H -0.806 -1.559 -1.646", "H 0.431 0.600 -2.856", "H 2.044 -1.193 -2.374", "H 1.768 0.661 -0.786", "H 1.449 2.054 2.606", "H 2.165 1.413 1.405", "H 0.250 -1.946 -0.471"], "held point 1": ["O 0.622 -1.541 0.056", "Si 0.411 0.049 0.307", "O 1.043 0.703 1.651", "O 0.183 1.008 -0.986", "N -1.356 -0.016 0.833", "Si -2.644 -0.275 -0.466", "O 2.820 0.121 -0.425", "H 1.500 -1.889 -0.159", "H 2.005 0.744 1.762", "H 0.941 1.239 -1.545", "H -1.580 0.855 1.341", "H -3.828 -0.773 0.258", "H -2.867 1.046 -1.076", "H -2.091 -1.269 -1.401", "H -1.450 -0.750 1.552", "H 3.261 0.986 -0.399", "H 3.033 -0.238 -1.302"], "intermediate 1": ["O 0.596 -1.254 -0.501", "Si 0.329 0.354 -0.331", "O 0.679 1.108 1.080", "O -0.109 1.245 -1.637", "N -1.470 0.068 0.174", "Si -1.813 -1.295 1.345", "O 2.339 0.625 -0.847", "H 1.495 -1.596 -0.617", "H 1.597 1.308 1.313", "H 0.581 1.619 -2.203", "H -2.025 -0.084 -0.680", "H -3.106 -0.964 1.979", "H -1.901 -2.526 0.544", "H -0.717 -1.319 2.329", "H -1.837 0.952 0.555", "H 2.705 1.527 -0.823", "H 2.657 0.233 -1.680"], "saddle 1": ["O 1.228 -0.768 0.801", "Si 0.259 0.446 1.220", "O 0.684 1.802 0.471", "O -1.291 0.115 1.499", "N -1.219 -0.169 -1.433", "Si 0.038 -0.911 -2.390", "O 0.651 0.921 2.869", "H 0.991 -1.692 0.980", "H 1.025 1.800 -0.438", "H -1.763 -0.162 0.690", "H -2.104 -0.684 -1.428", "H 0.295 -2.264 -1.844", "H -0.299 -1.049 -3.834", "H 1.246 -0.061 -2.276", "H 0.174 0.584 3.655", "H 1.518 1.291 3.134", "H -1.432 0.802 -1.676"], "the products' complex": ["O -1.234 2.747 1.387", "Si -1.115 1.291 0.666", "O -0.104 0.243 1.406", "O -2.670 0.805 0.621", "N 1.550 -0.671 -1.149", "Si 0.917 -2.180 -0.293", "O -0.396 1.344 -0.809", "H -0.429 3.259 1.559", "H -0.302 -0.078 2.298", "H -2.881 -0.057 0.230", "H 1.701 -0.832 -2.155", "H -0.549 -2.120 -0.409", "H 1.493 -3.299 -1.064", "H 1.429 -2.135 1.084", "H 0.888 0.137 -1.076", "H -0.752 1.896 -1.522", "H 2.454 -0.352 -0.772"]}, "run_times": ["search by a learned potential (OrbMol-v2) plus a model of solvation, 5 runs (13 to 17 atoms): 157 to 1,387 s each on 16 vCPUs (AMD EPYC, Intel Xeon).", "convergence of saddles, with the descents to their ends, by B3LYP-D4 in C-PCM water, in PySCF, 15 runs (17 atoms): 38 to 838 s each on 4 vCPUs (AMD EPYC, Intel Xeon).", "relaxation of the lowest candidates by B3LYP-D4 in C-PCM water, in PySCF, 11 runs (3 to 17 atoms): 15 to 362 s each on 4 vCPUs (AMD EPYC, Intel Xeon).", "vibrations by B3LYP-D4 in C-PCM water, in PySCF, 8 runs (17 atoms): 161 to 330 s each on 16 vCPUs (AMD EPYC, Intel Xeon).", "def2-TZVPD single points in PySCF, in four functionals in SMD water, and in ωB97M-V also in C-PCM and a vacuum, 14 runs (3 to 17 atoms): 18 to 273 s each on 4 vCPUs (AMD EPYC, Intel Xeon).", "relaxed scan of a bond by B3LYP-D4 in C-PCM water, in PySCF (17 atoms): 165 s on 4 vCPUs (AMD EPYC).", "vibrations by B3LYP-D4 in C-PCM water, in PySCF, 5 runs (3 to 13 atoms): 7 to 272 s each on 4 vCPUs (AMD EPYC, Intel Xeon).", "search by a learned potential (OrbMol-v2) plus a model of solvation, 4 runs (3 to 9 atoms): 10 to 208 s each on 4 vCPUs (AMD EPYC)."]}